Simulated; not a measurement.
{"formula": "Sr3V2O6", "space_group": "P-1", "property": "electric field gradients and quadrupole couplings", "method": {"name": "r²SCAN+U (U = 1 eV on V)", "program": "dft", "known_error": "In our tests on 74 crystals, none a known magnet or with a U, 83 quadrupole couplings lay typically 10% from the measured ones, but small ones can be far off, and in four salts with nearly degenerate d orbitals Fe's Mössbauer splittings were mostly 1.6 to 3 times too large."}, "notes": ["The gradients are for atoms at rest. Vzz is the tensor's principal value of largest size. A coupling is the size of eQVzz/h, for the isotope's tabulated quadrupole moment Q (Stone, IAEA, INDC(NDS)-0833, 2021). A site's number counts its element's sites in the structure's order.", "The gradients are those of the magnetic state, whose order, uneven filling of the orbitals or slight distortion can give a site a gradient or an asymmetry that the structure's symmetry forbids. Where it makes a site's atoms differ, the largest is given. An NQR line leaves out the hyperfine field of that order, which would split it.", "The remaining notes are on the crystal's structure and ground state.", "In our tests on oxides, the gap in r²SCAN with a U missed measured ones by 0.5 eV on average, and was about as often too wide as too narrow.", "r²SCAN+U can choose the wrong magnetic order, or give one to a crystal that really has none.", "With a U, an order of the d orbitals can distort a crystal far more than it really does."], "caution": "The crystal's structure or ground state is in some doubt; see the notes after the results.", "values": {"sites": {"Sr1": {"Vzz_1e21_V_per_m2": 5.6, "asymmetry": 0.6, "isotope": "87Sr", "quadrupole_coupling_size_MHz": 41.3, "highest_NQR_line_MHz": 6.68}, "Sr2": {"Vzz_1e21_V_per_m2": 4.87, "asymmetry": 0.31, "isotope": "87Sr", "quadrupole_coupling_size_MHz": 35.9, "highest_NQR_line_MHz": 5.93}, "Sr3": {"Vzz_1e21_V_per_m2": 5.91, "asymmetry": 0.69, "isotope": "87Sr", "quadrupole_coupling_size_MHz": 43.6, "highest_NQR_line_MHz": 6.98}, "V1": {"Vzz_1e21_V_per_m2": 5.87, "asymmetry": 0.44, "Vzz_axis": "at 49° to its shortest bond (to O)", "isotope": "51V", "quadrupole_coupling_size_MHz": 7.38, "highest_NQR_line_MHz": 1.55}, "V2": {"Vzz_1e21_V_per_m2": 5.72, "asymmetry": 0.59, "Vzz_axis": "at 52° to its shortest bond (to O)", "isotope": "51V", "quadrupole_coupling_size_MHz": 7.19, "highest_NQR_line_MHz": 1.49}, "V3": {"Vzz_1e21_V_per_m2": -5.62, "asymmetry": 0.49, "Vzz_axis": "at 51° to its shortest bond (to O)", "isotope": "51V", "quadrupole_coupling_size_MHz": 7.06, "highest_NQR_line_MHz": 1.48}, "O1": {"Vzz_1e21_V_per_m2": 2.88, "asymmetry": 0.13, "isotope": "17O", "quadrupole_coupling_size_MHz": 1.78, "highest_NQR_line_MHz": 0.533}, "O2": {"Vzz_1e21_V_per_m2": 4.01, "asymmetry": 0.63, "isotope": "17O", "quadrupole_coupling_size_MHz": 2.48, "highest_NQR_line_MHz": 0.698}, "O3": {"Vzz_1e21_V_per_m2": 3.45, "asymmetry": 0.52, "isotope": "17O", "quadrupole_coupling_size_MHz": 2.14, "highest_NQR_line_MHz": 0.612}, "O4": {"Vzz_1e21_V_per_m2": 3.04, "asymmetry": 0.34, "isotope": "17O", "quadrupole_coupling_size_MHz": 1.88, "highest_NQR_line_MHz": 0.552}, "O5": {"Vzz_1e21_V_per_m2": 3.94, "asymmetry": 0.57, "isotope": "17O", "quadrupole_coupling_size_MHz": 2.44, "highest_NQR_line_MHz": 0.693}, "O6": {"Vzz_1e21_V_per_m2": 2.45, "asymmetry": 0.29, "isotope": "17O", "quadrupole_coupling_size_MHz": 1.51, "highest_NQR_line_MHz": 0.447}}}, "structure": {"cell": {"a": 6.612, "b": 6.648, "c": 6.663, "alpha": 93.15, "beta": 93.22, "gamma": 93.22}, "sites": [["Sr", "2i", 0.117, 0.7449, 0.3833], ["Sr", "2i", 0.2485, 0.6149, 0.8854], ["Sr", "2i", 0.3819, 0.1181, 0.7536], ["V", "1a", 0, 0, 0], ["V", "1h", 0.5, 0.5, 0.5], ["V", "2i", 0.2519, 0.2447, 0.2533], ["O", "2i", 0.0227, 0.8972, 0.7106], ["O", "2i", 0.0973, 0.2864, 0.9686], ["O", "2i", 0.2128, 0.4044, 0.5339], ["O", "2i", 0.2886, 0.9688, 0.0971], ["O", "2i", 0.4005, 0.528, 0.2132], ["O", "2i", 0.4769, 0.7904, 0.6019]], "relaxed_in": "r²SCAN+U (U = 1 eV on V)", "starting_structure": "a guess, made by putting other elements into another crystal's structure, and relaxing or resizing it with learned potentials"}, "ground_state": {"method": "r²SCAN+U", "program": "dft", "energy_above_hull_meV_per_atom": 0, "magnetic_order": "antiferromagnetic"}, "notes_on_the_results": {"notes": ["By Löwdin's projections, V1's d orbitals hold 3.37 electrons, and dxy + dx²−y² − (dxz + dyz)/2 − dz² is +0.58, with z along the axis of Vzz; V2's d orbitals hold 3.37 electrons, and dxy + dx²−y² − (dxz + dyz)/2 − dz² is +0.57, with z along the axis of Vzz; V3's d orbitals hold 3.31 electrons, and dxy + dx²−y² − (dxz + dyz)/2 − dz² is −0.16, with z along the axis of Vzz. These counts move charge from anions to cations, so they compare only between sites with like neighbours, and to about 0.03 electron. A positive imbalance makes Vzz more positive, but uneven p orbitals, which aren't counted, often outweigh it.", "The remaining notes are on the crystal's structure and ground state.", "The crystal's structure is within 0.1 Å of space group C2/c.", "The crystal's relaxation began in space group R-3c with 22 atoms in the primitive cell, and didn't keep that symmetry.", "The lowest calculated mixture of competing phases rests on the fitted energy of V, with which that metal's compounds are usually off by 0.1 eV for each of its atoms, and seldom by over 0.3. Alloys and other metal-rich compounds of V are left out in r²SCAN+U, and one of them might lower the mixture.", "The electrons with a U may settle in several states, and this is the lowest that a search found in this cell."]}, "run_times": {"this_property": ["r²SCAN+U single point with electric field gradients (44 atoms, 64 k-points, spin-polarised): 1.8 min on 16 vCPUs (AMD EPYC).", "r²SCAN+U single point (44 atoms, 64 k-points, spin-polarised): 2.7 min on 16 vCPUs (AMD EPYC).", "Together these used 71 vCPU-minutes."]}}